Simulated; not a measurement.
{"formula": "CaNi2O4", "space_group": "Pbcm", "property": "electric field gradients and quadrupole couplings", "method": {"name": "r²SCAN+U (U = 2.4 eV on Ni)", "program": "our DFT code", "known_error": "In our tests on 74 crystals, none a known magnet or with a U, 83 quadrupole couplings lay typically 10% from the measured ones, but small ones can be far off, and in four salts with nearly degenerate d orbitals Fe's Mössbauer splittings were mostly 1.6 to 3 times too large."}, "notes": ["The gradients are for atoms at rest. Vzz is the tensor's principal value of largest size. A coupling is the size of eQVzz/h, for the isotope's tabulated quadrupole moment Q (Stone, IAEA, INDC(NDS)-0833, 2021). A site's number counts its element's sites in the structure's order.", "The gradient at Ni is less sure than the known error says. In our repeats of gradients over 0.3 × 10²¹ V/m² that passed our other checks, our DFT code's and VASP's sizes differed by over a quarter at 17 of 48 sites of Ni and 12 of 44 of Ir, against 4% of all others.", "The gradients are those of the magnetic state, whose order, uneven filling of the orbitals or slight distortion can give a site a gradient or an asymmetry that the structure's symmetry forbids. Where it makes a site's atoms differ, the largest is given. An NQR line leaves out the hyperfine field of that order, which would split it.", "The remaining notes are on the crystal's structure and ground state.", "In our tests on oxides, the gap in r²SCAN with a U missed measured ones by 0.5 eV on average, and was about as often too wide as too narrow.", "r²SCAN+U can choose the wrong magnetic order, or give one to a crystal that really has none."], "caution": "Some of these results are doubtful; see the notes after them.", "structure": {"cell": {"a": 3.079, "b": 9.678, "c": 9.485}, "sites": [["Ca", "4d", 0.2094, 0.1465, 0.25], ["Ni", "8e", 0.269, 0.6091, 0.5691], ["O", "4c", 0.1241, 0.25, 0], ["O", "4d", 0.2899, 0.8139, 0.25], ["O", "8e", 0.2793, 0.5205, 0.1063]], "relaxed_in": "r²SCAN+U (U = 2.4 eV on Ni)", "starting_structure": "a calculated one from the Materials Project"}, "values": {"sites": {"Ca": {"Vzz_1e21_V_per_m2": 2.53, "asymmetry": 0.16, "isotope": "43Ca", "quadrupole_coupling_size_MHz": 2.49, "highest_NQR_line_MHz": 0.533}, "Ni": {"Vzz_1e21_V_per_m2": -3.3, "asymmetry": 0.95, "isotope": "61Ni", "quadrupole_coupling_size_MHz": 12.9, "highest_NQR_line_MHz": 7.37}, "O1": {"Vzz_1e21_V_per_m2": -11.9, "asymmetry": 0.24, "Vzz_axis": "at 88° to its shortest bond (to Ni)", "isotope": "17O", "quadrupole_coupling_size_MHz": 7.39, "highest_NQR_line_MHz": 2.19}, "O2": {"Vzz_1e21_V_per_m2": 12.1, "asymmetry": 0.81, "Vzz_axis": "along c", "isotope": "17O", "quadrupole_coupling_size_MHz": 7.47, "highest_NQR_line_MHz": 2.04}, "O3": {"Vzz_1e21_V_per_m2": -6.28, "asymmetry": 0.36, "Vzz_axis": "at 76° to its shortest bond (to Ni)", "isotope": "17O", "quadrupole_coupling_size_MHz": 3.89, "highest_NQR_line_MHz": 1.14}}}, "ground_state": {"method": "r²SCAN+U", "program": "our DFT code", "energy_above_hull_meV_per_atom": 29, "magnetic_order": "ferromagnetic"}, "notes_on_the_results": {"notes": ["By Löwdin's projections, O1's p orbital along the axis of Vzz holds 1.85 electrons, and the two across it 1.60 each on average; O2's p orbital along the axis of Vzz holds 1.51 electrons, and the two across it 1.76 each on average; O3's p orbital along the axis of Vzz holds 1.77 electrons, and the two across it 1.62 each on average. These counts move charge from anions to cations, so they compare only between sites with like neighbours, and to about 0.03 electron. In our tests such counts followed large changes of a gradient, but not always those of about 10%.", "Where the asymmetry is near 1, Vzz's sign and axis say little.", "The remaining notes are on the crystal's structure and ground state.", "Another structure of this formula, one from the Materials Project in space group Pnma, lies 19 meV per atom below the crystal.", "The electrons with a U may settle in several states, and this is the lowest that a search found in this cell."]}, "run_times": {"this_property": ["Our DFT code, r²SCAN+U single point with electric field gradients (28 atoms, 128 k-points, spin-polarised): 62 s on 16 vCPUs (AMD EPYC).", "Our DFT code, r²SCAN+U single point (28 atoms, 128 k-points, spin-polarised): 65 s on 16 vCPUs (AMD EPYC).", "Together these used 34 vCPU-minutes."]}}